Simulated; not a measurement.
{"formula": "La3Ag2Sn4", "space_group": "C2/m", "property": "optical response and colour of a metal", "method": {"name": "r²SCAN", "program": "dft", "known_error": "In our tests on 21 metals, its reflectance near 633 nm missed the measured one by 4 percentage points in the median, but by 19 to 28 in copper, TiN and AuAl₂, and in an earlier test by 38 in VN."}, "notes": ["The spectrum is that of independent particles, without local fields or spin–orbit coupling. The free electrons' damping isn't calculated, but taken as 0.1 eV. The transitions between bands are smeared by 0.1 eV, and their lifetimes, which would smooth peaks and dips, are left out.", "A reflectance is a flat surface's at normal incidence, and the colour is that of its mirror reflection in daylight. They and ε are means over polarisations. The film is free-standing and has that mean ε, and the sunlight is AM1.5G. The sphere is far smaller than the wavelength, and a value for a range is a mean over photon energy.", "r²SCAN puts the filled d bands of Ag too high, so any transitions from them begin too low, in a true metal by some tenths of an eV. r²SCAN misplaces the f levels of La, so the transitions from or to them are unreliable.", "The lowest plasmon is taken as the first energy at which ε₁ rises through zero with an ε₂ under 2, or under 5 if that zero is sharp. The strongest peak of energy loss can lie far higher. Over 8 eV ε₁ often grazes zero, so the plasmon can be many eV wide, and another zero could have counted. Its energy hasn't been tested against measurement."], "values": {"unscreened_plasma_energy_of_free_electrons_eV": 2.62, "least_unscreened_plasma_energy_over_polarisations_eV": 2.17, "polarisation_of_plasmon_and_onset": "in the direction in which the crystal conducts best", "lowest_plasmon_eV": 12.52, "interband_onset_eV": null, "reflectance_percent": {"450 nm": 51, "550 nm": 49, "633 nm": 49, "650 nm": 49}, "permittivity_at_633_nm": {"ε1": 6.3, "ε2": 20}, "interband_ε2": {"0.5 eV": 39, "0.75 eV": 29, "1 eV": 22, "1.25 eV": 22, "1.5 eV": 20, "2 eV": 20, "3 eV": 16, "5 eV": 7.3}, "colour_CIELAB": {"L*": 76, "a*": 1, "b*": -2, "C*": 2}, "sunlight_absorbed_by_an_opaque_piece_percent": 49, "daylight_through_a_10_nm_film_percent": 24, "width_of_hyperbolic_range_eV": 0.0, "absorption_of_a_small_sphere_in_water_um2_per_um3": {"400 to 700 nm": 13, "700 to 1350 nm": 5.4}, "mean_interband_ε2_from_800_to_2500_nm": 25}, "structure": {"cell": {"a": 11.766, "b": 4.805, "c": 9.213, "beta": 107.46}, "sites": [["La", "2a", 0, 0, 0], ["La", "4i", 0.363, 0, 0.3135], ["Ag", "4i", 0.3231, 0, 0.6498], ["Sn", "4i", 0.0757, 0, 0.3964], ["Sn", "4i", 0.2937, 0, 0.9384]], "relaxed_in": "r²SCAN", "starting_structure": "a calculated one from the Alexandria database"}, "ground_state": {"method": "r²SCAN", "program": "dft", "energy_above_hull_meV_per_atom": 22, "magnetic_order": "none"}, "notes_on_the_results": {"notes": ["The free electrons' plasma energy is 2.62 eV (2.9 at 4° from a, 2.7 along b and 2.2 nearly perpendicular to the ab plane). The plasmon is given for light polarised in the direction in which the crystal conducts best. That polarisation's ε₁ first rises through zero at 0.44 eV, but with an ε₂ of 49 that is too damped to count as a plasmon. The lowest zero that is sharp, or has little loss, is the plasmon at 12.52 eV.", "For light polarised in the direction in which the crystal conducts best, the ε₂ of the transitions between bands is already over 1 at 0.3 eV, the lowest energy that is looked at, so no onset is given. A clear window, in which it stays under 1 just above the plasmon, is looked for only where the plasmon lies under 5 eV.", "At 633 nm, depending on the polarisation, the reflectance runs from 48 to 53%, a contrast of 6 points by the unrounded values.", "The absorption of a small sphere of it in water has no strong, clear peak between 0.5 and 5 eV, but rises to 76 μm² per μm³ by 5 eV. The sphere's plasmon needs ε₁ near −3.5 and a small ε₂.", "From 2.53 eV to 3.76 eV, ε₁ is negative for one polarisation and positive for another, and that is the widest of several such stretches. But to count as hyperbolic it has to be larger in size than ε₂ in both, and no such range is 0.05 eV wide. Within that stretch it comes nearest at 2.79 eV, where ε is −2.4 + 17i at 11° from c and 2.7 + 20i along b."]}, "run_times": {"this_property": ["r²SCAN single point with independent-particle optics (9 atoms, 240 k-points, 120-point k-mesh for the optics, 169 bands, k·p interpolation between the k-points): 3.6 min on 4 vCPUs (AMD EPYC)."]}}